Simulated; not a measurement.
{"formula": "Ni12AlSi3", "space_group": "P4/mmm", "property": "relaxed structure and formation energy", "method": {"name": "r²SCAN", "program": "dft", "known_error": "On magnetic metals in our tests, it missed measured formation enthalpies by 0.08 eV per atom and volumes by 2% on average. Its competing phases and elements may have used any of our builds. Put on one zero, their energies agreed within 0.13 meV per atom in nine of ten, but about one magnetic run in fifty ended in another state."}, "notes": ["A learned potential took the relaxation's first steps, and DFT finished it. No distortion of lower symmetry was looked for, except any that an order of spins or orbitals brings, so the crystal may be unstable against one.", "The hull is built from a list of measured and predicted phases of these elements, in the same method. Most of those were relaxed by a learned potential and then loosely by DFT, which in a few left the potential's cell as it was.", "In our tests the cohesive energies of 22 transition metals missed by 0.4 eV per atom on average, and a compound carries its elements' errors in proportion.", "The states at the Fermi level are averaged over about 0.1 eV.", "A label such as Ni1 counts that element's sites, in the structure's order.", "The formation energy is relative to ferromagnetic fcc Ni, fcc Al and diamond Si.", "Our list of phases has no other structure of this formula, so none was compared."], "caution": "Some of these results are doubtful; see the notes after them.", "structure": {"cell": {"a": 3.48, "c": 13.921}, "sites": [["Ni", "1a", 0, 0, 0], ["Ni", "1b", 0, 0, 0.5], ["Ni", "2g", 0, 0, 0.253], ["Ni", "4i", 0, 0.5, 0.1293], ["Ni", "4i", 0, 0.5, 0.3761], ["Al", "1c", 0.5, 0.5, 0], ["Si", "1d", 0.5, 0.5, 0.5], ["Si", "2h", 0.5, 0.5, 0.2504]], "relaxed_in": "r²SCAN", "before_relaxation": {"source": "a calculated one from the Alexandria database", "space_group": "P4/mmm", "cell": {"a": 3.519, "c": 14.079}, "sites": [["Ni", "1a", 0, 0, 0], ["Ni", "1b", 0, 0, 0.5], ["Ni", "2g", 0, 0, 0.2532], ["Ni", "4i", 0, 0.5, 0.1295], ["Ni", "4i", 0, 0.5, 0.3761], ["Al", "1c", 0.5, 0.5, 0], ["Si", "1d", 0.5, 0.5, 0.5], ["Si", "2h", 0.5, 0.5, 0.2501]]}}, "values": {"formation_energy_eV_per_atom": -0.434, "energy_above_hull_meV_per_atom": 0, "cohesive_energy_eV_per_atom": 5.02, "band_gap_eV": 0.0, "states_at_fermi_level_per_eV_per_atom": 0.57, "unenhanced_sommerfeld_coefficient_mJ_per_K2_per_mol_of_atoms": 1.34, "density_g_per_cm3": 8.03, "volume_Å3_per_atom": 10.53, "magnetic_order": "ferromagnetic", "kind_of_order_is_decided_in_this_method": false, "net_moment_μB_per_formula_unit": 1.59, "dimensions_of_bonding": 3, "is_polar": false, "nearest_neighbours_Å": {"Ni–Si": 2.42, "Ni–Ni": 2.44, "Ni–Al": 2.46}, "neighbours": {"Ni1": "4 Al at 2.46 Å and 8 Ni at 2.50 Å [cuboctahedron]", "Ni2, Ni3 and Ni5": "8 Ni at 2.44 to 2.46 Å and 4 Si at 2.45 to 2.47 Å [cuboctahedron]", "Ni4": "2 Si at 2.42 Å, 8 Ni (2 at 2.45, 4 at 2.46 and 2 at 2.50 Å) and 2 Al at 2.50 Å [cuboctahedron]", "Al": "12 Ni (4 at 2.46 and 8 at 2.50 Å) [cuboctahedron]", "Si1 and Si2": "12 Ni at 2.42 to 2.47 Å [cuboctahedron]"}, "shortest_distances_of_other_pairs_Å": {"Si–Si": 3.47, "Al–Al": 3.48, "Al–Si": 3.49}, "lowest_mixture_of_other_formulas": [{"formula": "Ni3Si", "space_group": "Pm-3m", "share_of_atoms": 0.5, "formation_energy_eV_per_atom": -0.437, "structure_is_from": "the Materials Project"}, {"formula": "Ni6AlSi", "space_group": "P4/mmm", "share_of_atoms": 0.5, "formation_energy_eV_per_atom": -0.431, "structure_is_from": "the Materials Project"}], "energy_above_that_mixture_meV_per_atom": 0}, "notes_on_the_results": {"notes": ["The relaxed crystal is itself among the listed phases, one from Alexandria.", "The magnetic order is undecided, since the lowest states are too close to rank with confidence. DFT often gives a metal weak moments that the real one lacks, so this one's may not be real."]}, "run_times": {"relaxation_and_ground_state": ["The learned potential PET-OMat, first guess at the structure, which DFT may not use (16 atoms): 6 s on 4 vCPUs (AMD EPYC).", "r²SCAN single point, 11 runs (16 atoms): from 17 s (196 k-points, light settings) to 68 s (196 k-points, spin-polarised, light settings) on 4 vCPUs (Intel Xeon), summing to 7.3 min.", "r²SCAN single point, 8 runs (spin-polarised): from 23 s (32 atoms, 98 k-points, light settings) to 2.5 min (32 atoms, 784 k-points) on 16 vCPUs (Intel Xeon), summing to 10 min.", "r²SCAN relaxation (16 atoms, 256 k-points, spin-polarised, 5 steps): 22 s on 16 vCPUs (Intel Xeon).", "r²SCAN single point with band energies (16 atoms, 1,568 k-points, bands at 141 k-points, spin-polarised): 2.3 min on 16 vCPUs (Intel Xeon).", "Together these used 3.9 vCPU-hours."]}}